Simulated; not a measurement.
{"formula": "Hf4Co2Ga5", "space_group": "P2/m", "property": "relaxed structure and formation energy", "method": {"name": "r²SCAN", "program": "dft", "known_error": "On magnetic metals in our tests, it missed measured formation enthalpies by 0.08 eV per atom and volumes by 2% on average. Its competing phases and elements may have used any of our builds. Put on one zero, their energies agreed within 0.13 meV per atom in nine of ten, but about one magnetic run in fifty ended in another state."}, "notes": ["A learned potential took the relaxation's first steps, and DFT finished it. No distortion of lower symmetry was looked for, except any that an order of spins or orbitals brings, so the crystal may be unstable against one.", "The values with spin–orbit coupling rest on a further run, with no atom moved and the spins started along c. All the others leave it out.", "The hull is built from a list of measured and predicted phases of these elements, in the same method. Most of those were relaxed by a learned potential and then loosely by DFT, which in a few left the potential's cell as it was.", "In our tests the cohesive energies of 22 transition metals missed by 0.4 eV per atom on average, and a compound carries its elements' errors in proportion.", "The states at the Fermi level are averaged over about 0.1 eV.", "A label such as Hf1 counts that element's sites, in the structure's order.", "The formation energy is relative to hcp Hf, ferromagnetic fcc Co (lower in r²SCAN than its usual form) and α-Ga.", "Our list of phases has no other structure of this formula, so none was compared.", "r²SCAN puts the magnetic metals Cr, Fe and Co too low in energy beside many of their compounds, so one that has been made can seem unstable, most of all where that element is among its competing phases. In our tests, the formation energies of CoSb, Co₂P, Zr₂Co, HfCo₂, FeGe, FeSi and Cr₃Si lay about 0.1 to 0.2 eV per atom above measured ones, but those of Pt's alloys with Cr or Fe (CrPt₃, FePt, FePt₃ and Fe₃Pt) lay about as far below.", "r²SCAN can give a metal moments that are too large, or that the real one lacks, and can choose the wrong order."], "structure": {"cell": {"a": 6.779, "b": 3.162, "c": 8.643, "beta": 94.37}, "sites": [["Hf", "2m", 0.2676, 0, 0.5559], ["Hf", "2m", 0.3291, 0, 0.1325], ["Co", "2n", 0.429, 0.5, 0.3586], ["Ga", "1b", 0, 0.5, 0], ["Ga", "2n", 0.0519, 0.5, 0.3115], ["Ga", "2n", 0.3203, 0.5, 0.8449]], "relaxed_in": "r²SCAN", "before_relaxation": {"source": "a calculated one from the Alexandria database", "space_group": "P2/m", "cell": {"a": 6.841, "b": 3.206, "c": 8.618, "beta": 94.27}, "sites": [["Hf", "2m", 0.2723, 0, 0.5576], ["Hf", "2m", 0.3262, 0, 0.1372], ["Co", "2n", 0.4265, 0.5, 0.359], ["Ga", "1b", 0, 0.5, 0], ["Ga", "2n", 0.0491, 0.5, 0.3161], ["Ga", "2n", 0.3252, 0.5, 0.8476]]}}, "values": {"formation_energy_eV_per_atom": -0.459, "energy_above_hull_meV_per_atom": 86, "cohesive_energy_eV_per_atom": 4.92, "band_gap_eV": 0.0, "states_at_fermi_level_per_eV_per_atom": 0.41, "unenhanced_sommerfeld_coefficient_mJ_per_K2_per_mol_of_atoms": 0.97, "density_g_per_cm3": 10.61, "volume_Å3_per_atom": 16.79, "magnetic_order": "antiferromagnetic", "kind_of_order_is_decided_in_this_method": true, "net_moment_μB_per_formula_unit": 0.0, "formation_energy_with_spin_orbit_eV_per_atom": -0.46, "band_gap_with_spin_orbit_eV": 0.0, "states_at_fermi_level_with_spin_orbit_per_eV_per_atom": 0.41, "dimensions_of_bonding": 3, "is_polar": false, "nearest_neighbours_Å": {"Co–Ga": 2.54, "Hf–Co": 2.56, "Ga–Ga": 2.64}, "neighbours": {"Hf1": "4 Co (2 at 2.62 and 2 at 2.65 Å), 6 Ga (2 at 2.94, 2 at 2.95 and 2 at 2.98 Å) and 6 Hf at 3.16 to 3.71 Å", "Hf2": "2 Co at 2.56 Å (76° apart), 8 Ga at 2.85 to 2.98 Å and 3 Hf (2 at 3.16 and 1 at 3.38 Å)", "Co": "2 Ga at 2.54 and 2.56 Å, 1 Co at 2.56 Å and 6 Hf (2 at 2.56, 2 at 2.62 and 2 at 2.65 Å)", "Ga1": "6 Ga (2 at 2.64, 2 at 2.69 and 2 at 3.16 Å) and 4 Hf at 2.90 Å", "Ga2": "1 Co at 2.56 Å, 4 Ga (1 at 2.69, 1 at 2.77 and 2 at 3.16 Å) and 6 Hf (2 at 2.94 and 4 at 2.98 Å)", "Ga3": "1 Co at 2.54 Å, 4 Ga (1 at 2.64, 1 at 2.77 and 2 at 3.16 Å) and 6 Hf (2 at 2.85, 2 at 2.94 and 2 at 2.95 Å)"}, "lowest_mixture_of_other_formulas": [{"formula": "Hf3Co2Ga4", "space_group": "P-6", "share_of_atoms": 0.818, "formation_energy_eV_per_atom": -0.531, "structure_is_by_analogy": true}, {"formula": "HfGa", "space_group": "I4_1/amd", "share_of_atoms": 0.182, "formation_energy_eV_per_atom": -0.604, "structure_is_by_analogy": true}], "energy_above_that_mixture_meV_per_atom": 86}, "notes_on_the_results": {"notes": ["The HfGa in the mixture lies 29 meV per atom below a measured form, which is in space group Pbcm (COD 1522450)."]}, "run_times": {"relaxation_and_ground_state": ["The learned potential PET-OMat, first guess at the structure, which DFT may not use (11 atoms): 8 s on 4 vCPUs (AMD EPYC).", "r²SCAN single point, 2 runs (11 atoms): 13 s (48 k-points, spin-polarised) and 21 s (264 k-points, light settings) on 4 vCPUs (AMD EPYC).", "r²SCAN single point, 21 runs (spin-polarised): from 11 s (11 atoms, 252 k-points, light settings) to 83 s (22 atoms, 140 k-points, light settings) on 16 vCPUs, summing to 13 min.", "r²SCAN relaxation, 3 runs (spin-polarised): from 41 s (11 atoms, 192 k-points, 6 steps) to 2.5 min (22 atoms, 108 k-points, 5 steps) on 16 vCPUs, summing to 4.0 min.", "r²SCAN single point, 4 runs (22 atoms, spin-polarised, light settings): from 2.5 min to 3.7 min (both of those: 140 k-points) on 16 vCPUs (AMD EPYC), summing to 12 min.", "r²SCAN single point with band energies (22 atoms, 256 k-points, bands at 201 k-points, spin-polarised): 5.3 min on 16 vCPUs (Intel Xeon).", "r²SCAN single point with density of states (22 atoms, 70 k-points, 560-point k-mesh for the density of states, spin-polarised): 54 s on 16 vCPUs (AMD EPYC).", "r²SCAN+SOC single point with density of states (22 atoms, 70 k-points, 560-point k-mesh for the density of states): 4.4 min on 16 vCPUs (AMD EPYC).", "Together these used 11 vCPU-hours."]}}